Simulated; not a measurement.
{"formula": "LiYS2", "space_group": "R-3m", "property": "electronic permittivity and Born charges", "method": {"name": "HSE06 perturbation theory, with the ions held, on the structure from r²SCAN", "program": "dft", "known_error": "In our tests of HSE06 on 19 crystals without moments, the electronic permittivity was typically 2% from the measured one, and at worst 35% too low."}, "notes": ["The indices and the reflectance, at normal incidence, hold well below the gap and above the vibrations, and the polarisability is by Clausius and Mossotti's relation. A single permittivity is a mean over directions, and the single index and the reflectance follow from the mean electronic permittivity. The principal indices are listed lowest first, and the birefringence is their spread.", "Tensors have x along a and y in the plane of a and b, and a Born tensor is that of the atom at its site's listed position, with a row for each direction of the field.", "The structure's stability wasn't tested in HSE06.", "The remaining notes are on the crystal's structure and ground state.", "The gap in r²SCAN is typically 20 to 30% too narrow, by our tests."], "values": {"electronic_permittivity": 5.14, "refractive_index": 2.27, "principal_refractive_indices": [2.152, 2.322, 2.322], "birefringence": 0.17, "reflectance_below_the_gap": 0.15, "electronic_polarisability_Å3_per_formula_unit": 11.3, "electronic_permittivity_tensor": [[5.39, 0, 0], [0, 5.39, 0], [0, 0, 4.63]], "born_charges_e": [{"site": "Li", "mean": 1.38, "tensor": [[1.24, 0, 0], [0, 1.24, 0], [0, 0, 1.65]]}, {"site": "Y", "mean": 3.48, "tensor": [[4.03, 0, 0], [0, 4.03, 0], [0, 0, 2.37]]}, {"site": "S", "mean": -2.43, "tensor": [[-2.64, 0, 0], [0, -2.64, 0], [0, 0, -2.01]]}]}, "structure": {"cell": {"a": 3.909, "c": 18.524}, "sites": [["Li", "3a", 0, 0, 0], ["Y", "3b", 0, 0, 0.5], ["S", "6c", 0, 0, 0.2499]], "relaxed_in": "r²SCAN", "starting_structure": "a calculated one from the Materials Project"}, "ground_state": {"method": "r²SCAN", "program": "dft", "energy_above_hull_meV_per_atom": 0, "magnetic_order": "none"}, "run_times": {"this_property": ["HSE06 single point (4 atoms, 32 k-points): 6 s on 16 vCPUs (AMD EPYC).", "HSE06 DFPT permittivity and Born charges with their ground state (4 atoms, 32 k-points, 256-point k-mesh for the field's response in a reduced basis, 400-point k-mesh for the sum of the electric susceptibility, 3×3×3 k-mesh for the exact exchange in that response): 2.6 min on 16 vCPUs (AMD EPYC).", "Together these used 43 vCPU-minutes."]}}